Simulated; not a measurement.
{"formula": "Zn0.625Mg0.375GeP2", "space_group": "I-42d", "property": "random alloy", "of": {"alloy": "Zn1-xMgxGeP2", "x": 0.375}, "method": {"name": "r²SCAN on a special quasirandom cell of 128 atoms, at 0 K and without the entropy of mixing; the gap is HSE06's without spin–orbit coupling, self-consistent on one k-point, plus what a dense mesh adds in the end members, and with degenerate band edges averaged", "program": "The DFT code, and icet 4.0 for the arrangement", "known_error": "In our tests on 14 alloys of tetrahedral semiconductors, the gap (with spin–orbit coupling, where that was calculated) was on average 0.2 eV narrower than the measured one (mostly at low temperature); outside the nitrides the bowing was on average 0.1 eV off, and usually too small; and six alloys' interaction parameters lay on average 0.03 eV from those fitted to phase diagrams, usually above."}, "notes": ["The distances are means over each shared site's 4 nearest atoms.", "The formation energy is relative to hcp Mg, hcp Zn, diamond Ge and black P (measured enthalpies usually start from red P or else from white P, which lies higher).", "Coordinates of k are in the reciprocal axes of the conventional cell."], "structure": {"cell": {"a": 5.551, "c": 10.75}, "sites": [[{"Zn": 0.625, "Mg": 0.375}, "4a", 0, 0, 0], ["Ge", "4b", 0, 0, 0.5], ["P", "8d", 0.264, 0.25, 0.125]], "relaxed_in": "r²SCAN", "starting_structure": "one between the relaxed ZnGeP2 and MgGeP2, both begun in the structure of ZnGeP2, which is a measured one from the Crystallography Open Database"}, "values": {"band_gap_eV": 2.01, "band_gap_with_spin_orbit_eV": 2.0, "gap_type": "indirect", "valence_top_at": "Γ", "conduction_bottom_at": "near k = (0.14, 0, 1)", "least_direct_gap_eV": 2.08, "gaps_to_the_conduction_edge_at_other_points_eV": {"zone-boundary point k = (0.5, 0.5, 0)": 2.16}, "bowing_at_this_x_eV": -0.03, "end_members_gaps_in_this_structure_eV": {"ZnGeP2": 1.89, "MgGeP2": 2.11}, "mixing_energy_meV_per_atom": 10.6, "interaction_parameter_eV_per_shared_site": 0.181, "formation_energy_eV_per_atom": -0.321, "density_g_per_cm3": 3.7, "volume_Å3_per_atom": 20.7, "volume_above_vegards_law_percent": 0.0, "mean_nearest_neighbour_distances_Å": {"Zn–P": 2.38, "Mg–P": 2.5}}, "ground_state": {"method": "r²SCAN", "program": "dft", "energy_above_hull_meV_per_atom": 11}, "notes_on_the_results": {"notes": ["The bowing is of the gap from Γ to near k = (0.14, 0, 1), which is 1.89 eV in ZnGeP2 and 2.20 in MgGeP2.", "The structure is the supercell's average, in ZnGeP2's symmetry, and the atoms lie up to 0.14 Å from its sites. A learned potential took the relaxation's first steps, and DFT finished it."]}, "run_times": {"this_property": ["r²SCAN single point, 2 runs (8 atoms): 4 s (75 k-points, spin-polarised) and 7 s (245 k-points) on 4 vCPUs.", "r²SCAN relaxation (8 atoms, 75 k-points, 4 steps): 6 s on 4 vCPUs (AMD EPYC 9R45).", "r²SCAN single point with band energies, 2 runs (8 atoms, 75 k-points): 4 s (bands at 16 k-points) and 11 s (bands at 62 k-points) on 4 vCPUs (AMD EPYC).", "The learned potential PET-MAD, first guess at the structure, which DFT may not use (8 atoms): 10 s on 4 vCPUs (AMD EPYC).", "r²SCAN single point, 5 runs (8 atoms): from 5 s to 12 s (both of those: 128 k-points) on 4 vCPUs (AMD EPYC), summing to 35 s.", "r²SCAN relaxation, 2 runs (8 atoms, 5 steps): 5 s (32 k-points) and 6 s (75 k-points) on 4 vCPUs (AMD EPYC).", "r²SCAN relaxation (128 atoms, 2×2×2 k-mesh, 5 steps): 2.1 min on 16 vCPUs (AMD EPYC).", "r²SCAN single point with band energies, 4 runs (8 atoms): from 3 s (16 k-points, bands at 3 k-points) to 5 s (75 k-points, bands at 38 k-points) on 4 vCPUs (AMD EPYC), summing to 15 s.", "r²SCAN single point with band energies (128 atoms, 1 k-point, bands at 6 k-points): 93 s on 16 vCPUs (Intel Xeon).", "The learned potential PET-MAD, relaxations of the shaken end members, with the choice of their supercell (128 atoms): 58 s on 4 vCPUs (AMD EPYC).", "HSE06 single point with band energies, 4 runs (8 atoms, bands at 3 k-points): from 8 s (75 k-points) to 25 s (5×5×5 k-mesh) on 16 vCPUs, summing to 59 s.", "icet and the learned potential PET-MAD, search for a special quasirandom structure, and its relaxation to start DFT from (128 atoms): 63 s on 4 vCPUs (Intel Xeon).", "r²SCAN+SOC single point with band energies, 2 runs (8 atoms, 16 k-points, bands at 3 k-points): 5 s each on 4 vCPUs (AMD EPYC).", "HSE06 single point with unfolded bands (128 atoms, 1 k-point, bands at 3 k-points): 33 min on 32 vCPUs (Intel Xeon).", "Together these used 19 vCPU-hours.", "Its runs, timed or not, include those on its pure end members."]}}